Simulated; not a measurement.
{"film": "amorphous In–Ga–Zn oxide (In:Ga:Zn = 1:3:6)", "defect": "an oxygen vacancy", "method": "Plane-wave PAW DFT in VASP 6.6.1, with the potentials In_d, Ga_d_GW, Zn, O and H, at 450 eV, in a periodic amorphous cell of about 72 metal atoms, made self-consistent at the one k-point (¼, ¼, ¼). Each run begins with a rough one in PBEsol, which in a charged cell gives a BRMIX warning, as it starts from neutral atoms. Every run is a single point at a structure that r²SCAN relaxed in our DFT code, in a cell that a learned potential had quenched. A defect's structure is a minimum from a search about one site. It needn't be the lowest there, nor its charge the stable one. The cell has one defect for about 100 O, and a uniform background cancels any charge. Its O are matched to the perfect film's by the least movement, which also names any vacant site, and a distance from the defect is from the nearest of that site and its H. The O K edge is the absorption of X-rays by one O's 1s electron, in the dipole approximation, as the mean of three polarisations. The cell is made self-consistent, without spin, with a whole 1s electron or half of one taken from that O and from the cell, in the meta-GGA r²SCAN or LAK. With that density held, the empty levels are found at four special k-points. A line's energy is its level, plus the cost in total energy of the whole hole in the same functional, plus one constant for each method, which puts crystalline ZnO's highest peak at 537.6 eV, the median of seven published spectra, which span 1.1 eV. Lines are Gaussians, 1 eV wide at half height, and there are no vibrations or excitations of a second electron. Everything is for 528 to 548 eV. The edge is where the cross-section first reaches 0.25 Mb, the mean energy is weighted by it, and a peak is a maximum that stands out by 3% of the highest. An initial-state shift is the depth of r²SCAN's 1s level with no hole, less the mean in the perfect cell. For that, the levels of the half of the atoms that lie furthest from the defect are aligned with the perfect cell's. The O is the hydroxyl's, or at a vacancy the one within 4 Å whose level the vacancy changes most, up or down. It's compared with the O at the same site of the perfect film. A film's spectrum would be the mean over all its O. In, Ga and Zn count as bonded to O within 2.65, 2.35 and 2.5 Å, and to H within 2.45, 2.2 and 2.25, and H to O within 1.3.", "film's_making": "The film is modelled by 8 cubic, periodic and stoichiometric cells of 154 atoms, with no surface and no hydrogen of their own. A learned potential cooled each from a melt, at 10 K/ps from 1,900 to 700 K, at no pressure. r²SCAN relaxed the cells to zero pressure, though a cube keeps a shear stress of about 1 GPa, and aged them: it put a vacancy (neutral, and +2) or a proton at each O, or a hydride beside each metal atom, relaxed, undid that and relaxed again, and kept any form that was over 0.04 eV lower with no O–O or metal–metal bond. A wider search can still find lower ones. A sputtered or ALD film isn't made so, and its structure may differ.", "known_errors": "At three sites in r²SCAN with a whole hole, a 3×3×3 mesh in place of the four k-points changed the cross-section by 1% on average, and moved the edge and peaks by at most 0.1 eV, though a faint peak can come or go. No larger cell was tried, and no second code has repeated a spectrum.", "lab_check": "Six measured peaks of crystalline β-Ga₂O₃, In₂O₃ and Mg(OH)₂ were compared with our nearest ones. On the scale that we had fixed beforehand, from the highest peaks of ZnO and MgO, r²SCAN's with a whole hole were 1.0 eV off on average, or 30% of the peaks' spacing, which misses our bar of 15%. That matched different peaks of MgO, so after seeing the spectra we set the scale here on ZnO alone. On it the miss is 0.5 eV (15%) with a whole hole in either functional, which is no fresh test. Half a hole does as well on the oxides, but gives no separate first peak in the hydroxide. The heights weren't checked, and we found no measured spectrum of a film like these or of a defect.", "series": "O K edges: oxygen vacancies in amorphous In–Ga–Zn oxide (In:Ga:Zn = 1:3:6)", "cell": {"name": "cell 7, site 102", "atoms_with_no_defect": "In7 Ga21 Zn42 O84", "side_Å": 12.59, "film's_density_g/cm³": 5.44}, "charge": "0", "metals_about_the_vacant_site_in_the_perfect_film": "GaZn3", "atoms_within_4_Å_of_the_defect_or_described_below,_by_their_numbers_in_this_cell,_xyz_in_Å": "the vacant site: 0.00 0.00 0.00; Zn 49: -0.99 0.83 0.80; Ga 24: -0.14 -1.47 0.71; Zn 28: -0.21 0.35 -1.94; O 82: 1.48 1.58 -0.90; O 72: 1.06 -2.32 -0.42; Zn 51: 2.34 1.03 0.70; O 78: -0.81 2.72 0.58; O 127: 0.70 -1.58 2.39; O 137: -1.39 -1.28 -2.38; O 124: -1.69 -2.50 0.36; O 107: -2.28 0.89 2.21; Zn 68: 2.86 -1.75 -0.88; O 132: 3.35 -0.66 0.64; Ga 9: -2.58 -2.04 -1.17; Zn 40: 0.99 3.34 -0.29; O 136: -1.30 1.89 -2.74; O 120: 1.12 0.66 -3.46; Zn 34: -1.56 3.17 -1.31; O 88: 2.50 1.02 2.68; Zn 57: 2.68 1.33 -2.42", "O": "atom 82", "is": "the most changed O within 4 Å", "neighbours_(and_how_many_O_each_metal_has)": "Zn at 1.90 Å (4 O), Zn at 1.92 Å (4 O), Zn at 1.96 Å (4 O), Zn at 2.34 Å (4 O)", "from_the_defect_Å": 2.35, "in_the_perfect_film": "Zn at 1.86 Å (4 O), Zn at 1.89 Å (4 O), Zn at 1.89 Å (4 O)", "moved_from_there_Å": 0.74, "initial-state_shift_in_r²SCAN_eV": 0.19, "of_which_the_change_from_the_perfect_film_eV": 0.79, "absorption_in_the_perfect_film": {"cross-section_in_Mb_at_every_0.5_eV_from_528_eV": {"r²SCAN, whole hole": "0.00 0.00 0.00 0.00 0.00 0.02 0.07 0.18 0.35 0.56 0.74 0.77 0.69 0.63 0.65 0.78 0.94 0.98 0.86 0.75 0.75 0.71 0.61 0.51 0.49 0.48 0.42 0.39 0.46 0.48 0.40 0.36 0.38 0.40 0.43 0.45 0.43 0.41 0.38 0.38 0.37", "r²SCAN, half a hole": "0.00 0.00 0.00 0.00 0.02 0.06 0.14 0.24 0.36 0.51 0.65 0.72 0.66 0.62 0.66 0.81 1.02 1.07 0.96 0.96 1.01 0.92 0.74 0.67 0.64 0.54 0.48 0.55 0.63 0.55 0.47 0.47 0.47 0.49 0.52 0.51 0.48 0.46 0.46 0.44 0.39", "LAK, whole hole": "0.00 0.00 0.00 0.00 0.01 0.03 0.09 0.22 0.42 0.62 0.74 0.71 0.63 0.60 0.65 0.80 0.92 0.93 0.83 0.73 0.71 0.67 0.58 0.49 0.47 0.46 0.39 0.37 0.44 0.47 0.38 0.36 0.38 0.40 0.43 0.44 0.41 0.39 0.37 0.38 0.36"}, "peaks_in_eV_(and_Mb)": {"r²SCAN, whole hole": "533.3 (0.78), 536.3 (0.99), 542.3 (0.49), 545.5 (0.45)", "r²SCAN, half a hole": "533.5 (0.72), 536.3 (1.08), 537.9 (1.01), 541.9 (0.64), 545.2 (0.52)", "LAK, whole hole": "533.1 (0.75), 536.2 (0.94), 542.3 (0.48), 545.4 (0.44)"}, "edge_eV": {"r²SCAN, whole hole": 531.74, "r²SCAN, half a hole": 531.56, "LAK, whole hole": 531.57}, "mean_energy_eV": {"r²SCAN, whole hole": 538.77, "r²SCAN, half a hole": 539.01, "LAK, whole hole": 538.69}}, "absorption_with_the_defect": {"cross-section_in_Mb_at_every_0.5_eV_from_528_eV": {"r²SCAN, whole hole": "0.00 0.00 0.00 0.00 0.00 0.01 0.08 0.23 0.44 0.60 0.89 1.08 0.92 0.76 0.72 0.70 0.71 0.72 0.74 0.66 0.59 0.58 0.57 0.55 0.54 0.52 0.50 0.48 0.43 0.42 0.45 0.42 0.41 0.45 0.49 0.47 0.41 0.36 0.32 0.32 0.33", "r²SCAN, half a hole": "0.00 0.00 0.00 0.00 0.01 0.05 0.14 0.30 0.45 0.57 0.86 1.14 1.03 0.82 0.79 0.80 0.80 0.90 0.89 0.78 0.77 0.75 0.70 0.66 0.64 0.63 0.62 0.57 0.56 0.56 0.52 0.49 0.51 0.56 0.58 0.54 0.47 0.40 0.37 0.37 0.39", "LAK, whole hole": "0.00 0.00 0.00 0.00 0.00 0.03 0.13 0.30 0.49 0.69 0.97 0.96 0.76 0.68 0.68 0.70 0.70 0.70 0.71 0.62 0.56 0.55 0.53 0.53 0.53 0.51 0.49 0.45 0.41 0.43 0.44 0.40 0.41 0.46 0.49 0.45 0.39 0.35 0.31 0.30 0.32"}, "peaks_in_eV_(and_Mb)": {"r²SCAN, whole hole": "533.5 (1.08), 536.9 (0.74), 545.1 (0.50)", "r²SCAN, half a hole": "533.6 (1.15), 536.7 (0.92), 544.9 (0.58)", "LAK, whole hole": "533.2 (1.02), 536.8 (0.72), 542.8 (0.44), 545.0 (0.49)"}, "edge_eV": {"r²SCAN, whole hole": 531.54, "r²SCAN, half a hole": 531.35, "LAK, whole hole": 531.37}, "mean_energy_eV": {"r²SCAN, whole hole": 538.57, "r²SCAN, half a hole": 538.71, "LAK, whole hole": 538.5}}, "change_from_the_perfect_film_eV": {"edge": {"r²SCAN, whole hole": -0.19, "r²SCAN, half a hole": -0.21, "LAK, whole hole": -0.2}, "mean energy": {"r²SCAN, whole hole": -0.2, "r²SCAN, half a hole": -0.31, "LAK, whole hole": -0.19}}, "run_times": ["r²SCAN ground state, with core levels and field gradients, in VASP, 2 runs (153 to 154 atoms): 504 to 1,055 s each on 16 vCPUs (AMD EPYC, Intel Xeon).", "r²SCAN single point with a core hole, and its absorption at that density, in VASP, 2 runs (153 to 154 atoms): 1,940 to 2,597 s each on 16 vCPUs (AMD EPYC).", "r²SCAN single point with half a core hole, and its absorption at that density, in VASP, 2 runs (153 to 154 atoms): 1,616 to 1,905 s each on 16 vCPUs (AMD EPYC, Intel Xeon).", "LAK single point with a core hole, and its absorption at that density, in VASP, 2 runs (153 to 154 atoms): 1,621 to 1,831 s each on 16 vCPUs (AMD EPYC, Intel Xeon).", "LAK ground state, with core levels and field gradients, in VASP, 2 runs (153 to 154 atoms): 728 to 756 s each on 16 vCPUs (AMD EPYC)."]}